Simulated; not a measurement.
{"material": "PdAl with Bi on 5 of 12 Al sites", "family": "alloyed compounds of solder joints and wire bonds", "design": {"compound": "PdAl", "pad_additive": "none", "pad_percent": 20, "solder_additive": "Bi", "solder_percent": 40}, "formula": "Pd12Al7Bi5", "started_from": "a structure of the plain compound from a list of calculated crystals, which a learned potential may have relaxed", "space_group_of_that_start": "P2_13", "method": "r²SCAN, at 0 K, with the cell and atoms relaxed and without spin–orbit coupling. Most runs of bands are", "check_against_measurements": {"summary": "For plain compounds the change of volume passed its check against diffraction, where differences between two missed by 1.6 percentage points (root mean square, 106 crystals), or 2.1 for those of Fe and Co (19). So did an additive's effect on it in alloys without Fe or Co, missing by 0.8 in 10 series. The heat was compared with calorimetry on 52 crystals, and on 11 additions, whose effects it missed by 3.7 kJ for each mole of atoms, against a bar of 2.5, and the energy above rivals is unchecked.", "properties": {"change of volume": {"bar": "missed, with an error in an additive's effect of 1.01 percentage points in alloys with Fe or Co, the only ones that missed, against a bar of 1 and 1.7 for predicting no change", "least_change_taken_as_resolved": "2.2 percentage points"}, "heat of reaction": {"bar": "missed, with an error in a change of 11 kJ for each mole of atoms, against a bar of 8 and 27 for predicting no change", "least_change_taken_as_resolved": "11.1 kJ/mol of atoms"}}}, "warnings": "The compound is in the lowest of the ordered structures that were tried, which isn't always the one that is known, and it may form only when hot or under pressure. Most measured compounds of Cu, Ni, Fe and Co give out more heat than is calculated, so a positive heat needn't mean that one doesn't form. The rivals are the elements and a list of binary compounds, calculated in the same way, with no solid solutions or ternary compounds. Phonons aren't tested.", "volume_change_on_forming_from_the_solid_elements_percent": -10.66, "heat_of_formation_kJ_per_mole_of_atoms": -53.46, "energy_above_its_rivals_kJ_per_mole_of_atoms": 12.09, "rivals_lowest_mixture_by_shares_of_the_atoms": {"Bi": 0.208, "Pd2Al": 0.625, "PdAl": 0.167}, "largest_move_of_an_atom_on_relaxing_angstrom": 0.88, "largest_strain_of_the_cells_shape_percent": 11.8, "passes_the_test_of_stability": false, "test_of_stability": "On relaxing, no atom moves by over 0.6 Å and the cell's shape strains by at most 12%. The crystal also lies at most 5 kJ for each mole of atoms above its rivals, or, if the compound without additives already lies above its own rivals, at most 5 kJ more than that.", "volume_cubic_angstrom_per_atom": 17.672, "density_g_per_cm3": 9.831, "structure_before_relaxing": {"cell_angstrom": [[7.356, 0.0, 0.0], [-3.678, 6.3704, 0.0], [0.0, 0.0, 9.0092]], "symbols": ["Al", "Al", "Al", "Al", "Pd", "Pd", "Pd", "Pd", "Al", "Bi", "Bi", "Al", "Pd", "Pd", "Pd", "Pd", "Bi", "Al", "Bi", "Bi", "Pd", "Pd", "Pd", "Pd"], "fractional_positions": [[0.95985, 0.22993, 0.71837], [0.43674, 0.06326, 0.0517], [0.33333, 0.66667, 0.84489], [0.27007, 0.04015, 0.71837], [0.03013, 0.76507, 0.9508], [0.56827, 0.93173, 0.61747], [0.66667, 0.33333, 0.81427], [0.73493, 0.96987, 0.9508], [0.62652, 0.56326, 0.0517], [0.10341, 0.39659, 0.38504], [0.0, 0.0, 0.17822], [0.93674, 0.37348, 0.0517], [0.6968, 0.0984, 0.28413], [0.23493, 0.26507, 0.9508], [0.33333, 0.66667, 0.1476], [0.4016, 0.3032, 0.28413], [0.29319, 0.89659, 0.38504], [0.77007, 0.72993, 0.71837], [0.66667, 0.33333, 0.51156], [0.60341, 0.70681, 0.38504], [0.36347, 0.43173, 0.61747], [0.9016, 0.5984, 0.28413], [0.0, 0.0, 0.48093], [0.06827, 0.63653, 0.61747]]}, "structure_after_relaxing": {"cell_angstrom": [[6.9671, 0.0, 0.0], [-3.4836, 6.0337, 0.0], [0.0, 0.0, 10.0891]], "symbols": ["Al", "Al", "Al", "Al", "Pd", "Pd", "Pd", "Pd", "Al", "Bi", "Bi", "Al", "Pd", "Pd", "Pd", "Pd", "Bi", "Al", "Bi", "Bi", "Pd", "Pd", "Pd", "Pd"], "fractional_positions": [[0.95657, 0.23239, 0.74605], [0.44246, 0.06682, 0.02253], [0.33333, 0.66667, 0.8534], [0.27582, 0.04343, 0.74605], [0.03616, 0.76778, 0.9364], [0.56513, 0.92111, 0.66355], [0.66667, 0.33333, 0.82793], [0.73162, 0.96384, 0.9364], [0.62436, 0.55754, 0.02253], [0.10641, 0.36666, 0.39614], [0.0, -0.0, 0.15589], [0.93318, 0.37564, 0.02253], [0.66642, 0.09877, 0.22113], [0.23222, 0.26838, 0.9364], [0.33333, 0.66667, 0.09862], [0.43234, 0.33358, 0.22113], [0.26025, 0.89359, 0.39614], [0.76761, 0.72418, 0.74605], [0.66667, 0.33333, 0.53849], [0.63334, 0.73975, 0.39614], [0.35598, 0.43487, 0.66355], [0.90123, 0.56766, 0.22113], [0.0, -0.0, 0.56823], [0.07889, 0.64402, 0.66355]]}, "unchecked_band_gap_on_the_k_mesh_eV_negative_for_an_overlap": {"r²SCAN": -0.28, "HSE06 (r²SCAN's plus their difference on a coarser mesh)": -0.34}, "additives_sites": "One ordered arrangement, the lowest that the learned potential PET-MAD found on relaxing candidates. It also gave the starting volume.", "unused_percentage": "Where the design's additive is \"none\", nothing is added, and the percentage beside it has no effect.", "run_times": ["search of arrangements with the learned potential PET-MAD (24 atoms): 109 s on 16 vCPUs (AMD EPYC).", "r²SCAN relaxation of the cell, 2 runs (24 atoms): 575 to 656 s each on 16 vCPUs (Intel Xeon).", "r²SCAN bands in the DFT code, 2 runs (24 atoms): 11 to 98 s each on 16 vCPUs (Intel Xeon).", "HSE06 bands in the DFT code (24 atoms): 391 s on 16 vCPUs (Intel Xeon)."]}